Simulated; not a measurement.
{"formula": "ErNiSn", "space_group": "Pnma", "property": "surface energy and work function", "of": {"face": "(0 0 1)", "termination": "Er, with NiSn at 0.89 Å beneath it as cut"}, "method": {"name": "r²SCAN on a slab", "program": "our DFT code", "known_error": "In our r²SCAN tests, work functions were 0.2 eV too low on average and up to 0.7 (37 faces of 16 crystals), and five elements' mean surface energies within 21% of measurement; compounds' are untested."}, "notes": ["The slab has no spin, so any moment that Ni would take up at the face is left out.", "The surface stress is rough: in our test on one face of a metal, it went from 0.8 to 1.9 N/m with the mesh and the thickness.", "The cut breaks 19.3 Er–Ni (3.04 to 3.26 Å), 19.3 Er–Sn (3.08 to 3.17 Å), 6.4 Er–Er (3.59 Å) and 6.4 Ni–Sn (2.61 Å) bonds per nm², for the two new faces together.", "The slab is bare and stoichiometric. A learned potential (PET-OMat) chose its cut and starting positions, from which r²SCAN relaxed it. A reconstruction may have been missed, and no other thickness was tried.", "The values leave out spin–orbit coupling.", "The remaining notes are on the crystal's structure and ground state.", "Er is calculated as trivalent, with its 4f electrons held in the core, so their moment and levels are left out. Its PAW file is pslibrary's, regenerated with an added f projector that was set by agreement with VASP.", "The ground state's values with spin–orbit coupling are our DFT code's without it, plus the changes that VASP finds in r²SCAN, since our DFT code can't add it with our PAW files that hold 4f electrons in the core."], "caution": "The crystal's structure or ground state is in some doubt; see the notes after the results.", "structure": {"cell": {"a": 7.029, "b": 4.426, "c": 7.588}, "sites": [["Er", "4c", -0.0134, 0.25, 0.2032], ["Ni", "4c", 0.2011, 0.25, 0.5842], ["Sn", "4c", 0.3092, 0.25, 0.9129]], "relaxed_in": "r²SCAN", "starting_structure": "a measured one from the Crystallography Open Database", "slab": {"atoms": 24, "thickness_A": 15.2, "surface_cell": {"a": 4.43, "b": 7.03, "gamma": 90.0}}}, "values": {"surface_energy_J_per_m2": 1.56, "work_function_eV": 3.29, "tensile_surface_stress_averaged_over_directions_N_per_m": 2.0, "outer_atoms_move_out_from_slab_middle_A": {"Er": -0.33}}, "ground_state": {"method": "r²SCAN", "program": "our DFT code", "energy_above_hull_meV_per_atom": 0, "magnetic_order_without_4f_moments": "none"}, "notes_on_the_results": {"notes": ["The remaining notes are on the crystal's structure and ground state.", "Learned potentials relaxed some other structures of this formula and put them higher, and DFT didn't calculate them, so one may still be lower."]}, "run_times": {"this_property": ["The learned potential PET-OMat, first guess at the structure, which DFT may not use (12 atoms): 8 s on 4 vCPUs (Intel Xeon).", "The learned potential PET-OMat, screening and relaxations of candidate slabs, 3 runs (at most 112 atoms): from 38 s (1 face) to 3.9 min (13 faces) on 16 vCPUs, summing to 5.3 min.", "Our DFT code, r²SCAN relaxation in a fixed cell, 3 runs (24 atoms, cell with vacuum): from 35 s (45 k-points, 5 steps) to 42 s (54 k-points, 5 steps) on 16 vCPUs (AMD EPYC), summing to 2.0 min.", "Our DFT code, r²SCAN single point, 6 runs: from 17 s (12 atoms, 936 k-points) to 1.9 min (24 atoms, 104 k-points, cell with vacuum) on 16 vCPUs, summing to 4.0 min.", "Together these used 3.0 vCPU-hours.", "These runs were for 3 cuts of its faces together."]}}